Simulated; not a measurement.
{"formula": "Ca3P6O6N8", "space_group": "P-3", "property": "refractive index and optical absorption", "method": {"name": "r²SCAN by independent particles, moved to HSE06's gap, without excitons, local fields, phonons or spin–orbit coupling", "program": "dft", "known_error": "In our tests on 54 crystals with direct gaps over 1.2 eV, it missed the refractive index measured below the gap by 3% on average, while Abbe numbers were about a quarter too high, and absorption near the edge was often only half the measured."}, "notes": ["The remaining notes are on the crystal's structure and ground state.", "The gap in r²SCAN is typically 20 to 30% too narrow, by our tests."], "values": {"refractive_index_at_long_wavelengths": 1.87, "electronic_permittivity": 3.49, "refractive_index_at_589_nm": 1.89, "birefringence_at_long_wavelengths": 0.004, "birefringence_at_589_nm": 0.006, "abbe_number": 53, "onset_of_direct_absorption_at_1_per_μm_eV": 6.37, "onset_above_band_gap_eV": 0.6, "onset_of_direct_absorption_at_10_per_μm_eV": 6.94, "direct_absorption_at_589_nm_per_μm": 0, "efficiency_of_an_ideal_solar_cell_0.5_μm_thick_by_direct_absorption_percent": 0.0}, "structure": {"cell": {"a": 7.224, "c": 5.834}, "sites": [["Ca", "1a", 0, 0, 0], ["Ca", "2d", "1/3", "2/3", 0.1184], ["P", "6g", 0.1779, 0.3966, 0.6172], ["O", "6g", 0.0748, 0.3605, 0.8532], ["N", "2d", "1/3", "2/3", 0.5878], ["N", "6g", 0.0334, 0.3338, 0.3896]], "relaxed_in": "r²SCAN", "starting_structure": "a guess, made by putting other elements into another crystal's structure, and relaxing or resizing it with learned potentials"}, "ground_state": {"method": "r²SCAN", "program": "dft", "energy_above_hull_meV_per_atom": 4, "magnetic_order": "none"}, "notes_on_the_results": {"notes": ["Every transition is moved up by 0.94 eV, which makes the least direct gap 5.81 eV, as in HSE06. The band gap in HSE06 is 5.77 eV, and without phonons nothing is absorbed between the two.", "The transition across r²SCAN's least direct gap, at Γ, is weak: its Kane energy 2|p|²/m is 0.02 eV, as a mean over polarisations (0.00 across c and 0.06 along c). The first transition at that point whose mean Kane energy is 1 eV or more lies 0.63 eV higher.", "Direct absorption that is under 1 per μm, but can still matter in a thick piece, begins at the least direct gap of 5.81 eV.", "Some polarisation reaches 1 per μm at 6.34 eV, and at 6.76 eV all of them do, a spread of 0.42 eV. By axis, it is first reached at 6.34 eV across c and 6.76 eV along c.", "Up to 13 eV, the mean ε₂, smoothed, has peaks of 4.5 at 8.5 eV and 4.9 at 9.9 eV.", "The onsets share the error of HSE06's gap. In our tests on crystals other than halides to which it gave 4 to 6 eV, HSE06 missed 14 measured band gaps by 0.4 eV on average, nearly always too narrow, and 28 edges of absorption by as much, either way."]}, "run_times": {"this_property": ["HSE06 single point with band energies (23 atoms, 24 k-points, bands at 1 k-point): 20 s on 16 vCPUs (AMD EPYC).", "r²SCAN single point with independent-particle optics, 2 runs (23 atoms, 80 k-points): 15 s (1 k-point for the optics, 55 empty bands) and 8.6 min (76 empty bands) on 4 vCPUs (AMD EPYC).", "Together these used 41 vCPU-minutes."]}}